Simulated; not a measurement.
{"formula": "PdPtAg2", "space_group": "P6_3/mmc", "property": "Bader charges", "method": {"name": "r²SCAN, with Bader's analysis of the density", "program": "our DFT code", "known_error": "In our tests on over 100 crystals, our DFT code's and VASP's mean charges of an element differed by 0.01 e in the median, and by about 0.3 e at most, in perchlorates, where our DFT code's match a calculation with all the electrons."}, "notes": ["A Bader charge is not an oxidation state: in a salt it's usually smaller, and in an alloy it also counts how the atoms share the space.", "Our own script averages the atoms' charges, and gives any maximum of the density on a bond between two like atoms of a non-metal or metalloid to those atoms.", "Electrons between the atoms, as in an electride, count as an atom's unless the density has a maximum there.", "The values leave out spin–orbit coupling."], "values": {"mean_charges_e": {"Pd": -0.12, "Pt": -0.23, "Ag": 0.18}, "mean_basin_volumes_Å3": {"Pd": 16.1, "Pt": 17.6, "Ag": 15.1}}, "structure": {"cell": {"a": 2.801, "c": 18.813}, "sites": [["Pd", "2a", 0, 0, 0], ["Pt", "2c", "1/3", "2/3", 0.25], ["Ag", "4f", "1/3", "2/3", 0.6233]], "relaxed_in": "r²SCAN", "starting_structure": "a calculated one from the Alexandria database"}, "ground_state": {"method": "r²SCAN", "program": "our DFT code", "energy_above_hull_meV_per_atom": 7, "magnetic_order": "none"}, "run_times": {"this_property": ["Our DFT code, r²SCAN single point with Bader charges (8 atoms, 972 k-points): 15 s on 4 vCPUs (AMD EPYC)."]}}